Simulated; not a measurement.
{"material": "Mg(0001) on YSi(010) (CrB structure)", "family": "metal films on silicides and a germanide", "design": {"metal": "Mg(0001)", "substrate": "YSi(010)"}, "interface": "Mg(0001) on YSi(010) (CrB structure)", "metal_structure": "hcp", "model": "A clean film on a clean face, at 0 K. It is strained to a common cell with at least six of its atoms to a layer, and never to a smaller one or a multiple of that, even where the two lattices match, so it usually meets the face at many different sites. The work of adhesion is the work to part them, or twice the metal's surface energy if that is less. The contact angle follows from it by the Young–Dupré equation.", "method": "r²SCAN+rVV10 with PAW at 450 eV, in the DFT code. The learned potential PET-MAD searched for the face's reconstruction and the film's placing, and DFT relaxed the lowest that it found, with the ceramic's lower half held and the film's outer layers rigid. There is no dipole correction. Each material's crystal and surface energy, and an insulator's band edges, were calculated once beforehand, and aren't among this design's timed runs.", "check_against_measurements": {"summary": "No measurement of wetting was found for these crystals, so the values are unchecked. On insulating oxides and halides, the same method's changes were 0.73 J/m² off, against 0.84 for predicting none.", "properties": {}}, "work_of_adhesion_J_per_m2": 1.33, "work_to_part_J_per_m2": 1.36, "work_to_part_before_sides_relax_J_per_m2": 1.59, "work_to_part_by_PET_MAD_J_per_m2": 1.23, "given_back_as_sides_relax_J_per_m2": {"film": 0.19, "ceramic": 0.04}, "contact_angle_degrees": 0, "metal_surface_energy_J_per_m2": 0.66, "ceramic_surface_energy_mean_of_both_faces_J_per_m2": 1.23, "first_layer_above_highest_ceramic_atom_angstrom": 2.72, "first_layer_to_nearest_ceramic_atom": {"Mg–Y": {"least_angstrom": 3.18, "mean_angstrom": 3.29, "film_atoms": 11, "film_atoms_near_the_least": 11, "near_means_within_angstrom": 0.35}, "Mg–Si": {"least_angstrom": 2.96, "mean_angstrom": 3.84, "film_atoms": 11, "film_atoms_near_the_least": 4, "near_means_within_angstrom": 0.35}}, "in_the_top_angstrom_of_a_cell_of_the_bare_face": "1 Y and 1 Si", "area_angstrom2": 98.3, "film_principal_strains": [0.0367, -0.0179], "angle_as_laid_between_film_shortest_in_plane_bond_and_face_shortest_repeat_degrees": 13.9, "k_mesh": [3, 2, 1], "crystals": ["YSi is indexed in Cmcm, with a = 4.275 Å, b = 10.536 Å, c = 3.833 Å, as DFT relaxed it. It started from the Materials Project's entry mp-9972, which PET-MAD relaxed first."], "structure_relaxed_by_PET_MAD": {"cell_angstrom": [[-8.55, 0.0, 0.0], [0.0, -11.499, 0.0], [0.0, 0.0, 29.881]], "elements": ["Y", "Y", "Y", "Y", "Y", "Y", "Si", "Si", "Si", "Si", "Si", "Si", "Si", "Si", "Si", "Si", "Si", "Si", "Y", "Y", "Y", "Y", "Y", "Y", "Y", "Y", "Y", "Y", "Y", "Y", "Si", "Si", "Si", "Si", "Si", "Si", "Si", "Si", "Si", "Si", "Si", "Si", "Y", "Y", "Y", "Y", "Y", "Y", "Mg", "Mg", "Mg", "Mg", "Mg", "Mg", "Mg", "Mg", "Mg", "Mg", "Mg", "Mg", "Mg", "Mg", "Mg", "Mg", "Mg", "Mg", "Mg", "Mg", "Mg", "Mg", "Mg", "Mg", "Mg", "Mg", "Mg", "Mg", "Mg", "Mg", "Mg", "Mg", "Mg", "Mg", "Mg", "Mg", "Mg", "Mg", "Mg", "Mg", "Mg", "Mg", "Mg", "Mg"], "positions_angstrom": [[-0.0, -4.792, 5.5], [-4.275, -4.792, 5.5], [-0.0, -0.958, 5.5], [-4.275, -0.958, 5.5], [-0.0, -8.625, 5.5], [-4.275, -8.625, 5.5], [-2.138, -6.708, 6.094], [-6.413, -6.708, 6.094], [-2.138, -2.875, 6.094], [-6.413, -2.875, 6.094], [-2.138, -10.541, 6.094], [-6.413, -10.541, 6.094], [-2.138, -4.791, 7.699], [-6.413, -4.791, 7.699], [-2.138, -0.958, 7.699], [-6.413, -0.958, 7.699], [-2.138, -8.624, 7.699], [-6.413, -8.624, 7.699], [0.0, -6.708, 8.384], [-4.275, -6.708, 8.384], [0.0, -2.875, 8.384], [-4.275, -2.875, 8.384], [0.0, -10.541, 8.384], [-4.275, -10.541, 8.384], [-2.133, -4.792, 10.705], [-6.408, -4.782, 10.711], [-2.131, -0.946, 10.703], [-6.411, -0.958, 10.706], [-2.132, -8.618, 10.72], [-6.409, -8.617, 10.706], [-8.547, -6.701, 11.394], [-4.27, -6.702, 11.402], [-8.546, -2.867, 11.393], [-4.272, -2.871, 11.388], [-8.547, -10.533, 11.403], [-4.271, -10.532, 11.385], [0.003, -4.768, 12.942], [-4.266, -4.791, 12.97], [0.005, -0.949, 12.967], [-4.268, -0.96, 12.918], [0.011, -8.638, 12.979], [-4.271, -8.6, 12.972], [-2.102, -6.692, 13.731], [-6.425, -6.694, 13.666], [-2.135, -2.862, 13.637], [-6.4, -2.864, 13.769], [-2.154, -10.543, 13.738], [-6.384, -10.544, 13.653], [-11.798, -13.313, 16.498], [-8.629, -12.361, 15.863], [-14.204, -11.306, 16.714], [-12.655, -16.411, 15.877], [-9.383, -15.561, 16.368], [-14.938, -14.421, 16.928], [-13.195, -19.81, 15.925], [-10.364, -18.58, 16.889], [-15.602, -17.572, 16.755], [-10.978, -21.76, 16.893], [-8.088, -20.5, 15.976], [-12.895, -14.687, 19.193], [-9.756, -13.576, 19.033], [-15.268, -12.585, 19.317], [-13.588, -17.786, 19.07], [-10.577, -16.699, 19.241], [-7.53, -15.794, 19.298], [-14.452, -20.863, 19.112], [-11.396, -19.958, 19.335], [-8.293, -18.901, 19.225], [-12.203, -11.605, 19.267], [-8.936, -21.978, 19.122], [-11.639, -13.356, 21.818], [-8.53, -12.31, 21.818], [-13.971, -11.265, 21.818], [-12.417, -16.492, 21.818], [-9.308, -15.446, 21.818], [-14.748, -14.401, 21.818], [-13.194, -19.628, 21.818], [-10.085, -18.583, 21.818], [-15.526, -17.537, 21.818], [-10.862, -21.719, 21.818], [-7.753, -20.673, 21.818], [-12.935, -14.75, 24.381], [-9.826, -13.704, 24.381], [-15.267, -12.659, 24.381], [-13.712, -17.886, 24.381], [-10.603, -16.84, 24.381], [-7.494, -15.795, 24.381], [-14.489, -21.022, 24.381], [-11.38, -19.976, 24.381], [-8.271, -18.931, 24.381], [-12.158, -11.613, 24.381], [-9.048, -22.067, 24.381]]}, "structure_relaxed_by_DFT": {"cell_angstrom": [[-8.55, 0.0, 0.0], [0.0, -11.499, 0.0], [0.0, 0.0, 29.881]], "elements": ["Y", "Y", "Y", "Y", "Y", "Y", "Si", "Si", "Si", "Si", "Si", "Si", "Si", "Si", "Si", "Si", "Si", "Si", "Y", "Y", "Y", "Y", "Y", "Y", "Y", "Y", "Y", "Y", "Y", "Y", "Si", "Si", "Si", "Si", "Si", "Si", "Si", "Si", "Si", "Si", "Si", "Si", "Y", "Y", "Y", "Y", "Y", "Y", "Mg", "Mg", "Mg", "Mg", "Mg", "Mg", "Mg", "Mg", "Mg", "Mg", "Mg", "Mg", "Mg", "Mg", "Mg", "Mg", "Mg", "Mg", "Mg", "Mg", "Mg", "Mg", "Mg", "Mg", "Mg", "Mg", "Mg", "Mg", "Mg", "Mg", "Mg", "Mg", "Mg", "Mg", "Mg", "Mg", "Mg", "Mg", "Mg", "Mg", "Mg", "Mg", "Mg", "Mg"], "positions_angstrom": [[-0.0, -4.792, 5.5], [-4.275, -4.792, 5.5], [-0.0, -0.958, 5.5], [-4.275, -0.958, 5.5], [-0.0, -8.625, 5.5], [-4.275, -8.625, 5.5], [-2.138, -6.708, 6.094], [-6.413, -6.708, 6.094], [-2.138, -2.875, 6.094], [-6.413, -2.875, 6.094], [-2.138, -10.541, 6.094], [-6.413, -10.541, 6.094], [-2.138, -4.791, 7.699], [-6.413, -4.791, 7.699], [-2.138, -0.958, 7.699], [-6.413, -0.958, 7.699], [-2.138, -8.624, 7.699], [-6.413, -8.624, 7.699], [0.0, -6.708, 8.384], [-4.275, -6.708, 8.384], [0.0, -2.875, 8.384], [-4.275, -2.875, 8.384], [0.0, -10.541, 8.384], [-4.275, -10.541, 8.384], [-2.128, -4.79, 10.71], [-6.404, -4.778, 10.719], [-2.128, -0.943, 10.71], [-6.403, -0.956, 10.715], [-2.129, -8.617, 10.728], [-6.403, -8.615, 10.712], [-8.541, -6.698, 11.396], [-4.264, -6.698, 11.393], [-8.538, -2.867, 11.39], [-4.266, -2.864, 11.392], [-8.54, -10.531, 11.394], [-4.263, -10.535, 11.394], [0.007, -4.77, 12.949], [-4.258, -4.784, 12.953], [0.011, -0.946, 12.951], [-4.257, -0.955, 12.946], [0.021, -8.627, 12.962], [-4.268, -8.602, 12.96], [-2.102, -6.693, 13.71], [-6.419, -6.684, 13.666], [-2.124, -2.864, 13.634], [-6.394, -2.856, 13.741], [-2.142, -10.531, 13.728], [-6.378, -10.542, 13.648], [-11.783, -13.29, 16.517], [-8.613, -12.34, 15.912], [-14.16, -11.287, 16.725], [-12.607, -16.406, 15.926], [-9.338, -15.555, 16.404], [-14.904, -14.428, 16.916], [-13.188, -19.744, 16.011], [-10.311, -18.584, 16.881], [-15.568, -17.588, 16.786], [-10.97, -21.759, 16.891], [-8.023, -20.532, 16.08], [-12.902, -14.703, 19.19], [-9.771, -13.592, 19.064], [-15.286, -12.593, 19.3], [-13.6, -17.793, 19.114], [-10.593, -16.713, 19.234], [-7.553, -15.798, 19.282], [-14.466, -20.87, 19.126], [-11.422, -19.959, 19.316], [-8.308, -18.916, 19.226], [-12.221, -11.613, 19.259], [-8.953, -21.994, 19.129], [-11.66, -13.366, 21.782], [-8.551, -12.321, 21.782], [-13.992, -11.275, 21.782], [-12.438, -16.502, 21.782], [-9.328, -15.457, 21.782], [-14.769, -14.412, 21.782], [-13.215, -19.639, 21.782], [-10.106, -18.593, 21.782], [-15.547, -17.548, 21.782], [-10.883, -21.729, 21.782], [-7.774, -20.684, 21.782], [-12.956, -14.76, 24.345], [-9.847, -13.715, 24.345], [-15.288, -12.669, 24.345], [-13.733, -17.896, 24.345], [-10.624, -16.851, 24.345], [-7.515, -15.805, 24.345], [-14.51, -21.032, 24.345], [-11.401, -19.987, 24.345], [-8.292, -18.942, 24.345], [-12.178, -11.624, 24.345], [-9.069, -22.078, 24.345]]}, "work_of_adhesion_is_capped": "The calculated work to part is larger than the metal's own work of cohesion, so the work of adhesion is the latter. The work to part is the interface's, and a margin of under about 0.1 J/m² doesn't settle which would break first.", "run_times": ["search of a film's placings with PET-MAD (92 atoms): 52 s on 16 vCPUs (AMD EPYC).", "r²SCAN+rVV10 relaxation of a slab, 5 runs (44 to 92 atoms): 25 to 467 s each on 16 vCPUs (AMD EPYC, Intel Xeon)."]}